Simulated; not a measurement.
{"formula": "TiS2", "space_group": "P-3m1", "property": "lattice thermal conductivity", "of": {"temperature_K": 600}, "method": {"name": "the phonons' Boltzmann equation by relaxation times, with three-phonon and isotope scattering, and wave-like tunnelling between branches, on forces from r²SCAN+rVV10", "program": "The DFT code and phono3py 4.13, with our own scripts for the force constants", "known_error": "In our tests near 300 K, some in PBEsol, crystals that were too anharmonic for this method or had imaginary modes came out at 0.3 to 4 times the measured value."}, "notes": ["Wavevectors q are in the reciprocal axes of the conventional cell."], "caution": "Some of these results are doubtful; see the notes after them.", "values": {"conductivity_W_per_m_K": null}, "structure": {"cell": {"a": 3.411, "c": 5.74}, "sites": [["Ti", "1a", 0, 0, 0], ["S", "2d", "1/3", "2/3", 0.2448]], "relaxed_in": "r²SCAN+rVV10", "starting_structure": "a measured one from the Crystallography Open Database"}, "measured": ["The measured thermal conductivity of the lattice is 6.3 W/(m K), in the basal plane, in a crystal with 1 to 1.5% excess titanium, at 300 K (quoted by Daou et al., arXiv:1504.04135, 2015).", "Defects scatter too, so a real sample's value tends to lie below a perfect crystal's."], "ground_state": {"method": "r²SCAN+rVV10", "program": "dft", "energy_above_hull_meV_per_atom": 0, "magnetic_order": "none"}, "notes_on_the_results": {"notes": ["The conductivity isn't settled, since the fitted force constants give imaginary phonons, among them one of 15i cm⁻¹ at q = (0, 10/21, 3/13) (in the Brillouin zone of P-3m1), with 88% of its kinetic energy on Ti and 12% on S, so the crystal may be unstable at 0 K in this method, though the fit's error can be as large in a soft mode.", "With the imaginary modes simply left out, phono3py gives 2.0 W/(m K) at 600 K, as a mean over directions, with principal values from 0.86 to 2.6. That is by relaxation times and tunnelling, and without four-phonon scattering. It may be far off, and counts as no value. In our test in DFT, five real crystals with modes of up to 110i cm⁻¹ came out at 0.3 to 1.9 times their measured conductivities.", "In its harmonic spectrum, by frozen waves, a mode at Γ or on the zone's boundary is too soft, beside the calculation's noise, to be sure of its frequency or that it's real.", "The remaining notes are on the crystal's structure and ground state.", "In r²SCAN+rVV10, a gap as narrow as this crystal's is often half the real one, or less."]}, "run_times": {"this_property": ["Drawing of randomly displaced supercells: 1 s on 4 vCPUs (AMD EPYC).", "r²SCAN+rVV10 single point, 38 runs: from 10 s (24 atoms, 18 k-points) to 60 s (24 atoms, 20 k-points) on 16 vCPUs, summing to 13 min.", "r²SCAN+rVV10 single point, 62 runs: from 16 s (18 atoms, 18 k-points) to 63 s (27 atoms, 12 k-points) on 4 vCPUs, summing to 32 min.", "phono3py, harmonic phonons, after a fit of force constants to given forces (3 atoms, 5,733 q-points): 8 s on 16 vCPUs (Intel Xeon).", "phono3py, phonon Boltzmann transport by relaxation times with three-phonon scattering, after a fit of force constants to given forces (3 atoms, 5,733 q-points): 4.6 min on 16 vCPUs (Intel Xeon).", "Together these used 6.9 vCPU-hours."]}}